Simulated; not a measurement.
{"formula": "ZnBeSi2N4", "space_group": "I-4", "property": "point defect", "of": {"defect": "N vacancy"}, "method": {"name": "HSE06 supercell at one k-point, with the atoms held where r²SCAN left them after a search in PBEsol, and corrected for its size", "program": "VASP 6.6.1, with our DFT code for the band gap and the permittivities, and pydefect 0.10.1 for the correction", "known_error": "Seven anion vacancies' levels were 0.5 eV from measured ones on average."}, "notes": ["Charges from +3 to −3 were calculated, in a supercell of 96 atoms whose images lie 9.9 Å apart. There, at one mean-value k-point, away from Γ, VASP relaxed 19 defect structures with PBEsol, and then, with r²SCAN, the best at each charge that the defect held. A relaxation stops, often at its first step in the second functional, once it is predicted to gain under 4 meV more in the first or 8 meV in the second, and that gain is counted. One that runs out of steps may have up to 50 meV left. The size correction (after Kumagai and Oba) uses a static permittivity of 8.7 to 9.1 by axis.", "The remaining notes are on the crystal's structure and ground state.", "The gap in r²SCAN is typically 20 to 30% too narrow, by our tests."], "caution": "Some of these results are doubtful; see the notes after them.", "structure": {"cell": {"a": 4.24, "c": 8.256}, "sites": [["Zn", "2a", 0, 0, 0], ["Be", "2c", 0, 0.5, 0.25], ["Si", "2b", 0, 0, 0.5], ["Si", "2d", 0, 0.5, 0.75], ["N", "8g", 0.219, 0.2311, 0.6336]], "relaxed_in": "r²SCAN", "starting_structure": "a calculated one from the Open Quantum Materials Database"}, "values": {"host_band_gap_eV": 4.79, "stable_charges": [3, 1, 0, -1], "further_charges_may_be_stable": true, "transition_levels": [{"charges": "+3/+1", "above_valence_band_eV": 0.6, "below_conduction_band_eV": 4.18}, {"charges": "+1/0", "above_valence_band_eV": 3.69, "below_conduction_band_eV": 1.1}, {"charges": "0/-1", "above_valence_band_eV": 4.35, "below_conduction_band_eV": 0.43}]}, "ground_state": {"method": "r²SCAN", "program": "our DFT code", "energy_above_hull_meV_per_atom": 51, "magnetic_order": "none"}, "notes_on_the_results": {"notes": ["VASP then ran HSE06 on five of the defect's structures and on the perfect cell, with the atoms held. Those are the states that were stable in r²SCAN or might become so, and the hybrid hasn't tested any other charge. The valence-band top is the perfect cell's highest level, moved by r²SCAN's step from its k-point to the true top, and the gap of 4.8 eV is HSE06's by our DFT code.", "As the Fermi level rises through the gap, the defect's charge goes from +3 to +1, then 0, then −1. (+3/+1) lies 0.60 eV above the valence-band top and 4.18 eV below the conduction-band bottom. It takes more than one electron at once, but there the charge +2 lies 0.08 eV higher, so near that a negative U isn't shown. (+1/0) lies 3.69 eV above the valence-band top and 1.10 eV below the conduction-band bottom. (0/−1) lies 4.35 eV above the valence-band top and 0.43 eV below the conduction-band bottom.", "Counting from the valence-band top, the study from r²SCAN's energies, in the same gap, has (+3/+1) at 0.67 eV; (+1/0) at 3.75 eV; (0/−1) at 4.49 eV.", "At a charge of +3, its 2 nearest Si (at first 1.75 Å away) move about 0.45 Å outwards, its nearest Be (at first 1.82 Å away) moves about 0.45 Å outwards, and its nearest Zn (at first 1.98 Å away) moves about 0.2 Å outwards. At a charge of +1, its 2 nearest Si (at first 1.75 Å away) move about 0.05 Å outwards, its nearest Be (at first 1.82 Å away) moves about 0.4 Å outwards, and its nearest Zn (at first 1.98 Å away) moves about 0.2 Å inwards. At a charge of 0, with one unpaired electron and 49% of the atoms' spin on two Si, its 2 nearest Si (at first 1.75 Å away) move about 0.05 Å outwards, its nearest Be (at first 1.82 Å away) moves about 0.3 Å outwards, and its nearest Zn (at first 1.98 Å away) moves about 0.4 Å inwards. At a charge of −1, its 2 nearest Si (at first 1.75 Å away) move by under 0.05 Å on average, its nearest Be (at first 1.82 Å away) moves about 0.15 Å outwards, and its nearest Zn (at first 1.98 Å away) moves about 0.55 Å inwards.", "HSE06 often makes so wide a gap too narrow, by a few tenths of an eV or, in the widest, by over 2 eV, so levels may lie further from one edge or both than is given, and one just inside the true gap may be missed."]}, "run_times": {"this_property": ["Our DFT code, r²SCAN single point (8 atoms, 128 k-points): 6 s on 4 vCPUs (Intel Xeon Platinum 8259CL).", "Our DFT code, HSE06 single point with band energies (8 atoms, 75 k-points, bands at 3 k-points): 19 s on 16 vCPUs (AMD EPYC).", "Our DFT code, r²SCAN single point with band energies (8 atoms, 245 k-points, bands at 4 k-points): 7 s on 4 vCPUs (AMD EPYC).", "Our DFT code, r²SCAN DFPT Γ-point phonons, permittivity and Born charges with their ground state (8 atoms, 128 k-points, further k-points of its own for the field's response): 12 s on 16 vCPUs (AMD EPYC).", "pydefect, finite-size charge corrections, 26 runs: 2 to 4 s each on 4 vCPUs, summing to 69 s.", "Its runs, timed or not, include those on the perfect crystal, and the semilocal search for the defect's structures."]}}